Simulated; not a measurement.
{"formula": "Cu2Au3Zn4", "space_group": "C2/m", "property": "Mössbauer parameters", "of": {"nucleus": "197Au"}, "method": {"name": "r²SCAN", "program": "dft", "known_error": "Those of linear gold(I) were 11 to 38% too small, and those of square-planar gold(III) up to 1.9 mm/s off, most of all where the measured one is near zero."}, "notes": ["Spin–orbit coupling is left out, which can move the gradients at and beside Au. In our tests it moved some heavy elements' by next to nothing, and Bi's in Bi₂Se₃ by over half.", "The line was fitted to shifts from −1.47 to +2.45 mm/s, so one outside that range may be further off."], "caution": "Some of these results are doubtful; see the notes after them.", "values": {"sites": {"Au1": {"isomer_shift_mm_per_s": null, "quadrupole_splitting_mm_per_s": -0.05}, "Au2": {"isomer_shift_mm_per_s": null, "quadrupole_splitting_mm_per_s": -0.52, "Vzz_1e21_V_per_m2": -4.69, "asymmetry": 0.56, "Vzz_axis": "towards a neighbouring Zn"}}}, "structure": {"cell": {"a": 8.753, "b": 3.787, "c": 8.29, "beta": 107.89}, "sites": [["Cu", "4i", 0.3363, 0, 0.7849], ["Au", "2a", 0, 0, 0], ["Au", "4i", 0.3301, 0, 0.4244], ["Zn", "4i", 0.0066, 0, 0.3323], ["Zn", "4i", 0.3324, 0, 0.1067]], "relaxed_in": "r²SCAN", "starting_structure": "a calculated one from the Alexandria database"}, "ground_state": {"method": "r²SCAN", "program": "dft", "energy_above_hull_meV_per_atom": 19, "magnetic_order": "none"}, "notes_on_the_results": {"notes": ["The parameters are for atoms at rest. Velocities are for the γ ray of 77.3 keV. The splitting has the sign of eQVzz, for the ground level's tabulated quadrupole moment Q of +547 mb (Stone, IAEA, INDC(NDS)-0833, 2021). A site's number counts its element's sites in the structure's order.", "At Au1 the isomer shift comes out as +2.51 mm/s.", "At Au1, a coarser mesh of k-points changes the quadrupole splitting by 0.03 mm/s.", "So its gradient, in 10²¹ V/m², isn't given as a value: Vzz = −0.49 at 47° to its shortest bond (to Cu) and η = 0.47.", "At Au2 the isomer shift comes out as +1.98 mm/s.", "By Löwdin's projections in the DFT code, Au1's d orbitals hold 9.75 electrons, and dxy + dx²−y² − (dxz + dyz)/2 − dz² is 0.00, with z along the axis of Vzz; Au2's d orbitals hold 9.77 electrons, and dxy + dx²−y² − (dxz + dyz)/2 − dz² is 0.00, with z along the axis of Vzz. These counts move charge from anions to cations, so they compare only between sites with like neighbours, and to about 0.03 electron. A positive imbalance makes Vzz more positive, but uneven p orbitals, which aren't counted, often outweigh it.", "The isomer shift is against a source in Pt, from the density at the nucleus by a straight line that is fitted to the measured shifts of 12 sites. It misses those by nearly a fifth of their range, so the shift isn't given as a value."]}, "run_times": {"this_property": ["r²SCAN single point with electric field gradients (9 atoms, 3,072 k-points): 39 s on 16 vCPUs (Intel Xeon).", "r²SCAN single point with electric field gradients on a coarser k-mesh as a check (9 atoms, 1,512 k-points): 45 s on 4 vCPUs (Intel Xeon).", "r²SCAN single point (9 atoms, 675 k-points): 19 s on 16 vCPUs (AMD EPYC).", "Together these used 18 vCPU-minutes."]}}